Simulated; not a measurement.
{"formula": "Ba2Nb2O7", "space_group": "Cmc2_1", "property": "point defect", "of": {"defect": "K on Ba's site", "site": ["Ba", "4a", 0, 0.0514, 0]}, "method": {"name": "HSE06 supercell at one k-point, with the atoms held where r²SCAN left them after a search in PBEsol, and corrected for its size", "program": "VASP 6.6.1, with our DFT code for the band gap and the permittivities, and pydefect 0.10.1 for the correction", "known_error": "Only two deep acceptors' levels were checked, which were 0.06 and 0.13 eV deeper than measured; it binds localised holes less deeply than our study in r²SCAN, by up to 2 eV in the widest gaps."}, "notes": ["Charges from +1 to −1 were calculated, in a supercell of 88 atoms whose images lie 10.0 Å apart. There, at one mean-value k-point, away from Γ, VASP relaxed eleven defect structures with PBEsol, and then, with r²SCAN, the best at each charge that the defect held. A relaxation stops, often at its first step in the second functional, once it is predicted to gain under 4 meV more in the first or 8 meV in the second, and that gain is counted. One that runs out of steps may have up to 50 meV left. The size correction (after Kumagai and Oba) uses a static permittivity of 25 to 195 by axis. Of two sites it is on the one that is lowest at a charge of −1, by 0.20 eV in PBEsol. Its other charges were started only there, and on another site its levels may differ.", "This K has no valence electron left to give once the defect's charge is −1, so at +1 the further holes are on the host's atoms. Only the nearest neighbours are listed, so longer bonds may be left out.", "In such a compound of Nb, HSE06's gap may be too wide as well as too narrow, and the levels' depths err with it.", "The remaining notes are on the crystal's structure and ground state.", "In a wide-gap oxide of Ti, V, Nb, Ta, Mo or W, the gap in r²SCAN is typically 0 to 15% below the measured edge of absorption, by our tests."], "caution": "Some of these results are doubtful; see the notes after them.", "values": {"host_band_gap_eV": 4.26, "stable_charges": null, "transition_levels": [{"charges": "+1/-1", "above_valence_band_eV": null, "below_conduction_band_eV": null}]}, "structure": {"cell": {"a": 4.018, "b": 27.277, "c": 6.019}, "sites": [["Ba", "4a", 0, 0.0514, 0], ["Ba", "4a", 0, 0.2008, 0.4276], ["Nb", "4a", 0, 0.3364, 0.451], ["Nb", "4a", 0, 0.4389, 0.9934], ["O", "4a", 0, 0.0531, 0.5242], ["O", "4a", 0, 0.1527, 0.9833], ["O", "4a", 0, 0.2873, 0.6632], ["O", "4a", 0, 0.2968, 0.2116], ["O", "4a", 0, 0.3906, 0.7828], ["O", "4a", 0, 0.403, 0.2788], ["O", "4a", 0, 0.4941, 0.7899]], "relaxed_in": "r²SCAN", "starting_structure": "a guess, made by putting other elements into another crystal's structure, and relaxing or resizing it with learned potentials"}, "ground_state": {"method": "r²SCAN", "program": "our DFT code", "energy_above_hull_meV_per_atom": 10, "magnetic_order": "none"}, "notes_on_the_results": {"notes": ["VASP then ran HSE06 on three of the defect's structures and on the perfect cell, with the atoms held. Those are the states that were stable in r²SCAN or might become so, and the hybrid hasn't tested any other charge. The valence-band top is the perfect cell's highest level, moved by r²SCAN's step from its k-point to the true top, and the gap of 4.3 eV is HSE06's by our DFT code.", "The study in r²SCAN has these doubts. A hole traps itself beside it by 0.82 eV, and in the perfect crystal by 0.69 eV, so the defect hardly binds it, and the energy and levels at a charge of 0 aren't counted. The hybrid ran only on its structures, so a level beside a charge of 0 isn't settled here either.", "As the Fermi level rises through the gap, the defect's charge seems to go from +1 to −1. (+1/−1) isn't settled, and came out 0.70 eV above the valence-band top and 3.55 eV below the conduction-band bottom. It takes more than one electron at once, but there the charge 0 lies 0.06 eV higher, so near that a negative U isn't shown.", "Counting from the valence-band top, the study from r²SCAN's energies, in the same gap, has (+1/0) unsettled at 0.36 eV; (0/−1) at 0.82 eV. That study's energy at a charge of 0 isn't plain r²SCAN's, whose self-interaction tends to spread a carrier. The trapped hole's energy is taken from its orbital, as calculated in the same structure without that carrier. Not all of that study's levels are settled.", "At a charge of −1, it has 12 O at 2.74 to 3.17 Å, where Ba had 12 O at 2.71 to 3.16 Å. At a charge of +1, it has 12 O at 2.67 to 3.20 Å, where Ba had 12 O at 2.71 to 3.16 Å, and one O atom has moved 1.2 Å off its site, and two O have formed a bond of 1.51 Å.", "At a charge of +1, HSE06 leaves a force of 1.0 eV/Å, net of any in the perfect cell, on an atom, so that state might gain up to some tenths of an eV by relaxing. With self-interaction taken out, the study in r²SCAN traps a hole 0.82 eV from the valence-band top, at a charge of 0. Methods can differ by half an eV or more on such a carrier, even on one structure."]}, "run_times": {"this_property": ["Our DFT code, r²SCAN single point (22 atoms, 40 k-points): 19 s on 4 vCPUs (AMD EPYC).", "Our DFT code, HSE06 single point (22 atoms, 36 k-points): 82 s on 16 vCPUs (AMD EPYC).", "Our DFT code, r²SCAN single point with band energies (22 atoms, 100 k-points, bands at 4 k-points): 35 s on 4 vCPUs (AMD EPYC).", "Our DFT code, r²SCAN DFPT Γ-point phonons, permittivity and Born charges with their ground state (22 atoms, 40 k-points, further k-points of its own for the field's response): 1.8 min on 16 vCPUs (AMD EPYC).", "Our DFT code, r²SCAN DFPT Γ-point phonons with their ground state (22 atoms, 120 k-points): 3.3 min on 16 vCPUs (AMD EPYC).", "pydefect, finite-size charge corrections, 21 runs: 2 to 4 s each on 4 vCPUs, summing to 60 s.", "Its runs, timed or not, include those on the perfect crystal, and the semilocal search for the defect's structures."]}}